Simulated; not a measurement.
{"film": "amorphous In–Ga oxide (In:Ga = 2:1)", "defect": "an oxygen vacancy", "method": "Plane-wave PAW DFT in VASP 6.6.1, with the potentials In_d, Ga_d_GW, Zn, O and H, at 450 eV, in a periodic amorphous cell of about 72 metal atoms, made self-consistent at the one k-point (¼, ¼, ¼). Each run begins with a rough one in PBEsol, which in a charged cell gives a BRMIX warning, as it starts from neutral atoms. Every run is a single point at a structure that r²SCAN relaxed in our DFT code, in a cell that a learned potential had quenched. A defect's structure is a minimum from a search about one site. It needn't be the lowest there, nor its charge the stable one. The cell has one defect for about 100 O, and a uniform background cancels any charge. Its O are matched to the perfect film's by the least movement, which also names any vacant site, and a distance from the defect is from the nearest of that site and its H. The O K edge is the absorption of X-rays by one O's 1s electron, in the dipole approximation, as the mean of three polarisations. The cell is made self-consistent, without spin, with a whole 1s electron or half of one taken from that O and from the cell, in the meta-GGA r²SCAN or LAK. With that density held, the empty levels are found at four special k-points. A line's energy is its level, plus the cost in total energy of the whole hole in the same functional, plus one constant for each method, which puts crystalline ZnO's highest peak at 537.6 eV, the median of seven published spectra, which span 1.1 eV. Lines are Gaussians, 1 eV wide at half height, and there are no vibrations or excitations of a second electron. Everything is for 528 to 548 eV. The edge is where the cross-section first reaches 0.25 Mb, the mean energy is weighted by it, and a peak is a maximum that stands out by 3% of the highest. An initial-state shift is the depth of r²SCAN's 1s level with no hole, less the mean in the perfect cell. For that, the levels of the half of the atoms that lie furthest from the defect are aligned with the perfect cell's. The O is the hydroxyl's, or at a vacancy the one within 4 Å whose level the vacancy changes most, up or down. It's compared with the O at the same site of the perfect film. A film's spectrum would be the mean over all its O. In, Ga and Zn count as bonded to O within 2.65, 2.35 and 2.5 Å, and to H within 2.45, 2.2 and 2.25, and H to O within 1.3.", "film's_making": "The film is modelled by 8 cubic, periodic and stoichiometric cells of 180 atoms, with no surface and no hydrogen of their own. A learned potential cooled each from a melt, at 10 K/ps from 1,900 to 700 K, at no pressure. r²SCAN relaxed the cells to zero pressure, though a cube keeps a shear stress of about 1 GPa, and aged them: it put a vacancy (neutral, and +2) or a proton at each O, or a hydride beside each metal atom, relaxed, undid that and relaxed again, and kept any form that was over 0.04 eV lower with no O–O or metal–metal bond. A wider search can still find lower ones. A sputtered or ALD film isn't made so, and its structure may differ.", "known_errors": "At three sites in r²SCAN with a whole hole, a 3×3×3 mesh in place of the four k-points changed the cross-section by 1% on average, and moved the edge and peaks by at most 0.1 eV, though a faint peak can come or go. No larger cell was tried, and no second code has repeated a spectrum.", "lab_check": "Six measured peaks of crystalline β-Ga₂O₃, In₂O₃ and Mg(OH)₂ were compared with our nearest ones. On the scale that we had fixed beforehand, from the highest peaks of ZnO and MgO, r²SCAN's with a whole hole were 1.0 eV off on average, or 30% of the peaks' spacing, which misses our bar of 15%. That matched different peaks of MgO, so after seeing the spectra we set the scale here on ZnO alone. On it the miss is 0.5 eV (15%) with a whole hole in either functional, which is no fresh test. Half a hole does as well on the oxides, but gives no separate first peak in the hydroxide. The heights weren't checked, and we found no measured spectrum of a film like these or of a defect.", "series": "O K edges: oxygen vacancies in amorphous In–Ga oxide (In:Ga = 2:1)", "cell": {"name": "cell 2, site 101", "atoms_with_no_defect": "In48 Ga24 O108", "side_Å": 13.15, "film's_density_g/cm³": 6.44}, "charge": "0", "metals_about_the_vacant_site_in_the_perfect_film": "In2Ga", "atoms_within_4_Å_of_the_defect_or_described_below,_by_their_numbers_in_this_cell,_xyz_in_Å": "the vacant site: 0.00 0.00 0.00; In 35: -0.48 0.63 1.28; In 6: 1.14 -1.41 0.00; Ga 69: -1.33 -0.02 -1.40; O 111: -1.64 1.45 -0.31; O 162: -0.06 -1.38 -1.89; O 145: -2.37 -0.45 1.34; O 151: -0.89 1.03 -2.83; O 120: 0.39 2.80 1.42; O 178: 2.80 -0.94 1.27; O 91: 2.29 0.27 -2.29; O 173: 2.72 1.81 0.25; O 108: -2.68 -1.20 -1.69; O 77: -0.17 0.75 3.32; Ga 64: 2.38 1.97 -1.56; O 155: 0.48 -3.39 0.56; In 40: -1.09 3.03 -1.50; O 174: 0.99 3.04 -2.01; O 87: 2.60 -2.58 -1.22; In 44: 0.93 0.02 -3.87; O 88: -2.23 -3.12 1.07", "about_this_form": ["In r²SCAN this form's highest filled level lies 0.3 to 0.7 eV under the conduction edge. "], "O": "atom 162", "is": "the most changed O within 4 Å", "neighbours_(and_how_many_O_each_metal_has)": "Ga at 1.92 Å (4 O), Ga at 1.93 Å (6 O), In at 2.23 Å (4 O), In at 2.62 Å (7 O)", "from_the_defect_Å": 2.34, "in_the_perfect_film": "Ga at 1.91 Å (6 O), Ga at 1.93 Å (5 O), In at 2.16 Å (5 O)", "moved_from_there_Å": 0.79, "initial-state_shift_in_r²SCAN_eV": -0.11, "of_which_the_change_from_the_perfect_film_eV": 0.46, "absorption_in_the_perfect_film": {"cross-section_in_Mb_at_every_0.5_eV_from_528_eV": {"r²SCAN, whole hole": "0.00 0.00 0.00 0.00 0.01 0.02 0.06 0.13 0.25 0.48 0.76 0.86 0.90 0.77 0.48 0.38 0.41 0.51 0.68 0.72 0.75 0.87 1.01 1.07 0.99 0.84 0.73 0.72 0.60 0.48 0.44 0.39 0.36 0.35 0.33 0.30 0.30 0.31 0.32 0.35 0.36", "r²SCAN, half a hole": "0.00 0.00 0.00 0.01 0.02 0.05 0.09 0.16 0.27 0.47 0.70 0.86 0.95 0.80 0.52 0.43 0.45 0.58 0.69 0.69 0.73 0.88 1.01 1.10 1.11 1.04 1.06 1.02 0.88 0.78 0.64 0.52 0.49 0.45 0.39 0.38 0.36 0.35 0.39 0.41 0.42", "LAK, whole hole": "0.00 0.00 0.00 0.00 0.01 0.02 0.06 0.13 0.26 0.49 0.74 0.81 0.83 0.72 0.48 0.40 0.41 0.49 0.65 0.68 0.70 0.81 0.96 1.03 0.95 0.81 0.71 0.69 0.60 0.49 0.45 0.41 0.36 0.35 0.32 0.29 0.29 0.31 0.32 0.35 0.36"}, "peaks_in_eV_(and_Mb)": {"r²SCAN, whole hole": "534.0 (0.90), 539.4 (1.07)", "r²SCAN, half a hole": "534.0 (0.95), 539.8 (1.12)", "LAK, whole hole": "534.0 (0.83), 539.5 (1.03)"}, "edge_eV": {"r²SCAN, whole hole": 531.99, "r²SCAN, half a hole": 531.92, "LAK, whole hole": 531.96}, "mean_energy_eV": {"r²SCAN, whole hole": 538.96, "r²SCAN, half a hole": 539.31, "LAK, whole hole": 538.99}}, "absorption_with_the_defect": {"cross-section_in_Mb_at_every_0.5_eV_from_528_eV": {"r²SCAN, whole hole": "0.00 0.00 0.00 0.00 0.01 0.04 0.07 0.14 0.34 0.64 0.82 0.86 0.97 0.86 0.53 0.46 0.56 0.61 0.66 0.72 0.77 0.89 0.93 0.80 0.69 0.61 0.54 0.51 0.48 0.41 0.39 0.40 0.42 0.45 0.44 0.38 0.33 0.29 0.28 0.30 0.31", "r²SCAN, half a hole": "0.00 0.00 0.00 0.02 0.05 0.07 0.11 0.21 0.40 0.67 0.82 0.83 0.97 0.92 0.64 0.55 0.58 0.66 0.76 0.78 0.89 1.07 1.08 0.96 0.85 0.74 0.68 0.68 0.61 0.55 0.52 0.52 0.56 0.57 0.50 0.43 0.37 0.34 0.35 0.36 0.35", "LAK, whole hole": "0.00 0.00 0.00 0.00 0.01 0.04 0.08 0.16 0.36 0.64 0.77 0.82 0.94 0.81 0.50 0.46 0.55 0.59 0.64 0.69 0.74 0.86 0.88 0.77 0.66 0.59 0.52 0.49 0.47 0.42 0.40 0.40 0.42 0.44 0.42 0.36 0.32 0.29 0.27 0.30 0.31"}, "peaks_in_eV_(and_Mb)": {"r²SCAN, whole hole": "534.1 (0.98), 538.8 (0.94), 544.6 (0.46)", "r²SCAN, half a hole": "534.2 (1.00), 538.7 (1.10), 544.3 (0.58)", "LAK, whole hole": "534.1 (0.94), 538.8 (0.89), 544.5 (0.44)"}, "edge_eV": {"r²SCAN, whole hole": 531.82, "r²SCAN, half a hole": 531.62, "LAK, whole hole": 531.77}, "mean_energy_eV": {"r²SCAN, whole hole": 538.66, "r²SCAN, half a hole": 538.85, "LAK, whole hole": 538.66}}, "change_from_the_perfect_film_eV": {"edge": {"r²SCAN, whole hole": -0.17, "r²SCAN, half a hole": -0.3, "LAK, whole hole": -0.19}, "mean energy": {"r²SCAN, whole hole": -0.3, "r²SCAN, half a hole": -0.46, "LAK, whole hole": -0.33}}, "run_times": ["r²SCAN ground state, with core levels and field gradients, in VASP, 2 runs (179 to 180 atoms): 679 to 943 s each on 16 vCPUs (AMD EPYC, Intel Xeon).", "r²SCAN single point with a core hole, and its absorption at that density, in VASP, 2 runs (179 to 180 atoms): 2,311 to 2,347 s each on 16 vCPUs (AMD EPYC, Intel Xeon).", "r²SCAN single point with half a core hole, and its absorption at that density, in VASP, 2 runs (179 to 180 atoms): 2,374 to 2,377 s each on 16 vCPUs (AMD EPYC, Intel Xeon).", "LAK single point with a core hole, and its absorption at that density, in VASP, 2 runs (179 to 180 atoms): 2,987 to 4,030 s each on 16 vCPUs (AMD EPYC).", "LAK ground state, with core levels and field gradients, in VASP, 2 runs (179 to 180 atoms): 865 to 890 s each on 16 vCPUs (AMD EPYC, Intel Xeon)."]}